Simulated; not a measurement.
{"formula": "Ba3Dy2O5Cl2", "space_group": "I4/mmm", "property": "elastic stiffness", "method": {"name": "r²SCAN, from the stresses under strains of about 1% with the atoms relaxed, at 0 K", "program": "our DFT code", "known_error": "In our tests of r²SCAN on semiconductors and insulators without moments, the bulk modulus was typically 6% from the measured one (167 crystals), and the shear modulus 4%, mostly too high (57)."}, "notes": ["The constants are the independent ones, in Voigt's notation, with x along a and y in the plane of a and b.", "The first three moduli are a polycrystal's, as Hill's means of Reuss's and Voigt's bounds, and they give the sound speeds and the Debye temperature. The hydrostatic bulk modulus is a single crystal's, in the limit of zero pressure. The minimum conductivity is Cahill's estimate of what vibrations alone would carry in the same solid fully disordered, at high temperature, and isn't the crystal's.", "An elastically stable crystal can still have unstable vibrations.", "With 4f held in the core, any softening from those electrons' order or their response to a strain is left out. In our tests on 19 such crystals of trivalent lanthanides, eight of them elements, the bulk modulus was typically 4% from the measured one.", "The remaining notes are on the crystal's structure and ground state.", "Dy is calculated as trivalent, with its 4f electrons held in the core, so their moment and levels are left out. Its PAW file is pslibrary's, regenerated with an added f projector that was set by agreement with VASP.", "The gap in r²SCAN is usually too narrow, but the 4f levels that are left out, above all Pr's and Tb's, can really lie inside a wide gap, and make the real one narrower still."], "structure": {"cell": {"a": 4.423, "c": 24.914}, "sites": [["Ba", "2a", 0, 0, 0], ["Ba", "4e", 0, 0, 0.1617], ["Dy", "4e", 0, 0, 0.4146], ["O", "2b", 0, 0, 0.5], ["O", "8g", 0, 0.5, 0.0968], ["Cl", "4e", 0, 0, 0.2948]], "relaxed_in": "r²SCAN", "starting_structure": "a calculated one from the Open Quantum Materials Database"}, "values": {"bulk_modulus_GPa": 73.0, "shear_modulus_GPa": 34.7, "young_modulus_GPa": 89.8, "poisson_ratio": 0.29, "elastically_stable": true, "elastic_constants_GPa": {"C11": 138, "C12": 75.4, "C13": 37.7, "C33": 101, "C44": 25.0, "C66": 58.6}, "density_g_per_cm3": 6.05, "hydrostatic_bulk_modulus_GPa": 70.7, "bulk_modulus_bounds_GPa": [70.7, 75.3], "shear_modulus_bounds_GPa": [32.6, 36.8], "universal_anisotropy_index": 0.71, "bulk_over_shear_modulus": 2.11, "young_moduli_along_x_y_z_GPa": [93.3, 93.3, 87.6], "linear_compressibilities_along_x_y_z_per_TPa": [3.39, 3.39, 7.38], "longitudinal_sound_speed_km_per_s": 4.44, "transverse_sound_speed_km_per_s": 2.39, "mean_sound_speed_km_per_s": 2.67, "debye_temperature_K": 292, "minimum_lattice_thermal_conductivity_W_per_m_K": 0.69}, "ground_state": {"method": "r²SCAN", "program": "our DFT code", "energy_above_hull_meV_per_atom": 0, "magnetic_order_without_4f_moments": "none"}, "run_times": {"this_property": ["Our DFT code, r²SCAN relaxation in a fixed cell for the elastic constants, 4 runs (12 atoms, 100 k-points): from 16 s (5 steps) to 19 s (6 steps) on 16 vCPUs (AMD EPYC), summing to 70 s.", "Our DFT code, r²SCAN relaxation in a fixed cell for the elastic constants (12 atoms, 100 k-points, 2 steps): 13 s on 4 vCPUs (AMD EPYC).", "Together these used 20 vCPU-minutes."]}}